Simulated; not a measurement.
{"formula": "Ti5PdIn4", "space_group": "P4/mmm", "property": "Bader charges", "method": {"name": "r²SCAN, with Bader's analysis of the density", "program": "our DFT code", "known_error": "In our tests on over 100 crystals, our DFT code's and VASP's mean charges of an element differed by 0.01 e in the median, and by about 0.3 e at most, in perchlorates, where our DFT code's match a calculation with all the electrons."}, "notes": ["Sites are numbered by element in the order of the structure's list, and are given only where an element's atoms differ by 0.05 e or more.", "A Bader charge is not an oxidation state: in a salt it's usually smaller, and in an alloy it also counts how the atoms share the space.", "Our own script averages the atoms' charges, and gives any maximum of the density on a bond between two like atoms of a non-metal or metalloid to those atoms.", "Electrons between the atoms, as in an electride, count as an atom's unless the density has a maximum there.", "The remaining notes are on the crystal's structure and ground state.", "r²SCAN can give a metal moments that are too large, or that the real one lacks, and can choose the wrong order."], "caution": "The crystal's structure or ground state is in some doubt; see the notes after the results.", "values": {"mean_charges_e": {"Ti": 0.96, "Pd": -1.39, "In": -0.86}, "charges_of_unlike_sites_e": {"Ti1": 0.84, "Ti2": 0.86, "Ti3": 1.13}, "mean_basin_volumes_Å3": {"Ti": 13.2, "Pd": 21.5, "In": 24.0}}, "structure": {"cell": {"a": 2.954, "c": 21.002}, "sites": [["Ti", "1a", 0, 0, 0], ["Ti", "2g", 0, 0, 0.205], ["Ti", "2g", 0, 0, 0.4131], ["Pd", "1d", 0.5, 0.5, 0.5], ["In", "2h", 0.5, 0.5, 0.1026], ["In", "2h", 0.5, 0.5, 0.3081]], "relaxed_in": "r²SCAN", "starting_structure": "a calculated one from the Alexandria database"}, "ground_state": {"method": "r²SCAN", "program": "our DFT code", "energy_above_hull_meV_per_atom": 16, "magnetic_order": "antiferromagnetic", "kind_of_order_is_decided_in_this_method": false}, "notes_on_the_results": {"notes": ["The remaining notes are on the crystal's structure and ground state.", "The magnetic order is undecided, since the lowest states are too close to rank with confidence."]}, "run_times": {"this_property": ["Our DFT code, r²SCAN single point with Bader charges (20 atoms, 288 k-points, spin-polarised): 6.3 min on 16 vCPUs (AMD EPYC)."]}}